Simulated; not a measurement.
{"material": "β-Ga₂O₃/β-Al₀.₂₅In₀.₂₅Ga₁.₅O₃ on β-Al₀.₂₅In₀.₂₅Ga₁.₅O₃(010)", "family": "junctions of β-Ga₂O₃'s alloys", "design": {"substrate": "beta-Al0.25In0.25Ga1.5O3", "face": "010", "first": "beta-Ga2O3", "second": "beta-Al0.25In0.25Ga1.5O3"}, "junction": "β-Ga₂O₃/β-Al₀.₂₅In₀.₂₅Ga₁.₅O₃ on β-Al₀.₂₅In₀.₂₅Ga₁.₅O₃(010)", "structure": "β-gallia", "substrate": "β-Al₀.₂₅In₀.₂₅Ga₁.₅O₃", "face": "(010)", "method": {"program": "dft", "version": "0.2.0 for most permittivities and relaxations of superlattices", "settings": "PAW at 520 eV. Each layer is relaxed in r²SCAN as a strained bulk crystal. Its band edges are those of a dielectric-dependent hybrid, which is PBE0 with its share of exact exchange set once to the inverse of the layer's electronic permittivity in r²SCAN. r²SCAN adds the shifts from a finer k-mesh and from spin–orbit coupling. The potentials at the atoms of an r²SCAN superlattice line up the two layers, whose middles are held while the interfaces relax, and the barriers are the mean of its two interfaces'."}, "check_against_measurements": {"summary": "The barrier for electrons was compared with 10 measured junctions of β-(Al,Ga)₂O₃ on β-Ga₂O₃ (Bhuiyan et al., 2020, 2021 and 2023; Wakabayashi et al., 2018), each a valence offset from photoemission plus measured gaps, with up to 52% Al, which was rounded to eighths. Its mean error was 0.07 eV in a value and 0.12 eV in a change between two junctions, but nine of the ten come from one laboratory and are uncertain by 0.15 to 0.2 eV, and four are on (100), which isn't offered here since its calculated value depends by up to 0.2 eV on where the alloy's cell is cut. The barrier for holes, on which the type of alignment rests, failed its check, and the face's effect, alloys with In or more Al, other substrates and the gaps are unchecked.", "properties": {"barrier for electrons": {"bar": "met", "least_change_taken_as_resolved": "0.2 eV"}}, "failed": {"barrier for holes": "an error in a change of 0.133 eV, against a bar of 0.06 and 0.125 for predicting no change"}}, "warnings": "An alloy is one small ordered cell, the interfaces are undoped, and the atoms don't vibrate. Whether a layer could be grown, or would relax its strain, separate or take another structure, is untested.", "definitions": "The barrier for electrons is the second layer's conduction edge less the first's, and that for holes is the first's valence edge less the second's. Of the four methods, the last is the result, and the only one that the check against measurements speaks of. The substrate only sets the lattice in the plane. Strain is positive under tension, against a lattice that in an alloy is interpolated linearly between calculated ones.", "barriers_from_the_first_layer_into_the_second_eV": {"r²SCAN": {"electrons": 0.028, "holes": -0.043}, "HSE06": {"electrons": 0.002, "holes": -0.045}, "dielectric-dependent hybrid": {"electrons": 0.024, "holes": -0.005}, "that hybrid with spin–orbit coupling": {"electrons": 0.024, "holes": -0.004}}, "calculated_alignment": "between straddling and staggered, as one barrier is under 0.1 eV", "layers": [{"material": "β-Ga₂O₃", "is_an_ordered_model_of_an_alloy": false, "strains_along_the_cell_vectors_in_the_plane_percent": [0.5, 1.03], "principal_strains_in_the_plane_percent": [0.37, 1.36], "strain_along_the_growth_percent": -0.54, "mean_bonds_A": {"Ga–O": 2.004, "Ga–O in tetrahedra": 1.849}, "electronic_permittivity_r2scan": 3.79, "share_of_exact_exchange": 0.264, "orbitals_of_the_edges_r2scan": {"valence": {"O 2p": 0.986, "Ga 4p": 0.006, "Ga 3d": 0.007}, "conduction": {"O 2s": 0.315, "O 2p": 0.009, "Ga 4s": 0.662, "Ga 4p": 0.015}}, "gap_eV": {"r²SCAN": 2.922, "HSE06": 4.067, "dielectric-dependent hybrid": 4.924, "that hybrid with spin–orbit coupling": 4.925}, "structure_before_relaxing_A": {"symbols": ["O", "O", "O", "O", "O", "O", "O", "O", "O", "O", "O", "O", "Ga", "Ga", "Ga", "Ga", "Ga", "Ga", "Ga", "Ga"], "cell": [[5.838, 0.0, 0.0], [-2.859369, 12.045265, 0.0], [0.0, 0.0, 3.02342]], "positions": [[0.170384, 1.987469, 0.0], [2.792123, 2.083831, 0.0], [0.082119, 5.974451, 0.0], [2.896512, 6.070814, 0.0], [0.186507, 9.961434, 0.0], [2.808247, 10.057796, 0.0], [4.326197, 0.048181, 1.51171], [1.616192, 3.938802, 1.51171], [4.237931, 4.035164, 1.51171], [-1.259301, 8.010101, 1.51171], [1.362438, 8.106463, 1.51171], [-1.347566, 11.997084, 1.51171], [3.032682, 4.09539, 0.0], [-0.054052, 7.949875, 0.0], [1.375633, 1.927242, 1.51171], [1.602998, 10.118023, 1.51171], [4.383867, 1.084074, 0.0], [-1.405236, 10.961191, 0.0], [0.024449, 4.938559, 1.51171], [2.954182, 7.106706, 1.51171]]}, "structure_after_relaxing_A": {"symbols": ["O", "O", "O", "O", "O", "O", "O", "O", "O", "O", "O", "O", "Ga", "Ga", "Ga", "Ga", "Ga", "Ga", "Ga", "Ga"], "cell": [[5.838, 0.0, 0.0], [-2.859369, 12.045265, 0.0], [0.0, 0.0, 3.022533]], "positions": [[0.16884, 1.963235, 0.0], [2.801372, 2.093427, 0.0], [0.079957, 5.981104, 0.0], [2.898673, 6.064161, -0.0], [0.177259, 9.951838, -0.0], [2.809791, 10.08203, 0.0], [4.328358, 0.041528, 1.511267], [1.606943, 3.929206, 1.511267], [4.239475, 4.059397, 1.511267], [-1.260845, 7.985868, 1.511267], [1.371687, 8.116059, 1.511267], [-1.349727, 12.003737, 1.511267], [3.018738, 4.113832, 0.0], [-0.040108, 7.931433, 0.0], [1.389577, 1.9088, 1.511267], [1.589053, 10.136464, 1.511267], [4.38613, 1.087802, -0.0], [-1.407499, 10.957462, 0.0], [0.022186, 4.93483, 1.511267], [2.956445, 7.110435, 1.511267]]}}, {"material": "β-Al₀.₂₅In₀.₂₅Ga₁.₅O₃", "is_an_ordered_model_of_an_alloy": true, "strains_along_the_cell_vectors_in_the_plane_percent": [0.0, 0.0], "principal_strains_in_the_plane_percent": [0.0, 0.0], "strain_along_the_growth_percent": -0.11, "mean_bonds_A": {"In–O": 2.138, "Ga–O": 2.009, "Al–O": 1.953, "Ga–O in tetrahedra": 1.846}, "electronic_permittivity_r2scan": 3.7, "share_of_exact_exchange": 0.27, "orbitals_of_the_edges_r2scan": {"valence": {"O 2p": 0.985, "Ga 3d": 0.011}, "conduction": {"O 2s": 0.303, "O 2p": 0.037, "In 5s": 0.122, "Ga 4s": 0.486, "Ga 4p": 0.013, "Al 3s": 0.038}}, "gap_eV": {"r²SCAN": 2.907, "HSE06": 4.023, "dielectric-dependent hybrid": 4.943, "that hybrid with spin–orbit coupling": 4.944}, "structure_before_relaxing_A": {"symbols": ["O", "O", "O", "O", "O", "O", "O", "O", "O", "O", "O", "O", "In", "Ga", "Ga", "Al", "Ga", "Ga", "Ga", "Ga"], "cell": [[5.838, 0.0, 0.0], [-2.859369, 12.045265, 0.0], [0.0, 0.0, 3.07]], "positions": [[0.170384, 1.987469, 0.0], [2.792123, 2.083831, 0.0], [0.082119, 5.974451, 0.0], [2.896512, 6.070814, 0.0], [0.186507, 9.961434, 0.0], [2.808247, 10.057796, 0.0], [4.326197, 0.048181, 1.535], [1.616192, 3.938802, 1.535], [4.237931, 4.035164, 1.535], [-1.259301, 8.010101, 1.535], [1.362438, 8.106463, 1.535], [-1.347566, 11.997084, 1.535], [3.032682, 4.09539, 0.0], [-0.054052, 7.949875, 0.0], [1.375633, 1.927242, 1.535], [1.602998, 10.118023, 1.535], [4.383867, 1.084074, 0.0], [-1.405236, 10.961191, 0.0], [0.024449, 4.938559, 1.535], [2.954182, 7.106706, 1.535]]}, "structure_after_relaxing_A": {"symbols": ["O", "O", "O", "O", "O", "O", "O", "O", "O", "O", "O", "O", "In", "Ga", "Ga", "Al", "Ga", "Ga", "Ga", "Ga"], "cell": [[5.838, 0.0, 0.0], [-2.859369, 12.045265, 0.0], [0.0, 0.0, 3.066602]], "positions": [[0.116045, 1.82715, 0.0], [2.734775, 1.92973, 0.0], [0.149248, 6.06958, 0.0], [2.947449, 6.262261, 0.0], [0.217657, 9.993503, 0.0], [2.738168, 10.078665, 0.0], [4.30809, -0.066874, 1.533301], [1.507021, 3.863717, 1.533301], [4.409213, 4.040103, 1.533301], [-1.200898, 8.090508, 1.533301], [1.393173, 8.232829, 1.533301], [-1.392263, 11.906532, 1.533301], [3.017743, 4.115413, 0.0], [0.001959, 8.01616, 0.0], [1.304704, 1.792245, 1.533301], [1.579164, 10.138457, 1.533301], [4.330613, 0.953373, 0.0], [-1.44043, 10.889695, 0.0], [0.070753, 5.041457, 1.533301], [2.994123, 7.278145, 1.533301]]}}], "superlattice": {"thicknesses_A": {"β-Al₀.₂₅In₀.₂₅Ga₁.₅O₃": 10.7, "β-Ga₂O₃": 10.6}, "atoms_held": [2, 5, 9, 12, 16, 19, 22, 25, 29, 32, 36, 39, 44, 47, 50, 53, 58, 61, 64, 67, 71, 74, 78, 81, 85, 88, 93, 96, 100, 103, 107, 110, 113, 116, 121, 124, 127, 130, 135, 138], "structure_before_relaxing_A": {"symbols": ["O", "O", "O", "O", "O", "O", "O", "O", "O", "O", "O", "O", "O", "O", "O", "O", "O", "O", "O", "O", "O", "O", "O", "O", "O", "O", "O", "O", "O", "O", "O", "O", "O", "O", "O", "O", "O", "O", "O", "O", "O", "O", "In", "In", "In", "In", "Ga", "Ga", "Ga", "Ga", "Ga", "Ga", "Al", "Al", "Al", "Al", "Ga", "Ga", "Ga", "Ga", "Ga", "Ga", "Ga", "Ga", "Ga", "Ga", "Ga", "Ga", "Ga", "Ga", "O", "O", "O", "O", "O", "O", "O", "O", "O", "O", "O", "O", "O", "O", "O", "O", "O", "O", "O", "O", "O", "O", "O", "O", "O", "O", "O", "O", "O", "O", "O", "O", "O", "O", "O", "O", "O", "O", "O", "O", "O", "O", "Ga", "Ga", "Ga", "Ga", "Ga", "Ga", "Ga", "Ga", "Ga", "Ga", "Ga", "Ga", "Ga", "Ga", "Ga", "Ga", "Ga", "Ga", "Ga", "Ga", "Ga", "Ga", "Ga", "Ga", "Ga", "Ga", "Ga", "Ga"], "cell": [[5.838, 0.0, 0.0], [-2.859369, 12.045265, 0.0], [0.0, 0.0, 21.311973]], "positions": [[0.116045, 1.82715, 0.0], [0.116045, 1.82715, 3.066602], [0.116045, 1.82715, 6.133204], [0.116045, 1.82715, 9.199806], [2.734775, 1.92973, 3.066602], [2.734775, 1.92973, 6.133204], [2.734775, 1.92973, 9.199806], [0.149248, 6.06958, 0.0], [0.149248, 6.06958, 3.066602], [0.149248, 6.06958, 6.133204], [0.149248, 6.06958, 9.199806], [2.947449, 6.262261, 3.066602], [2.947449, 6.262261, 6.133204], [2.947449, 6.262261, 9.199806], [0.217657, 9.993503, 0.0], [0.217657, 9.993503, 3.066602], [0.217657, 9.993503, 6.133204], [0.217657, 9.993503, 9.199806], [2.738168, 10.078665, 3.066602], [2.738168, 10.078665, 6.133204], [2.738168, 10.078665, 9.199806], [1.448721, 11.978391, 1.533301], [1.448721, 11.978391, 4.599903], [1.448721, 11.978391, 7.666505], [1.507021, 3.863717, 1.533301], [1.507021, 3.863717, 4.599903], [1.507021, 3.863717, 7.666505], [1.507021, 3.863717, 10.733107], [4.409213, 4.040103, 1.533301], [4.409213, 4.040103, 4.599903], [4.409213, 4.040103, 7.666505], [-1.200898, 8.090508, 1.533301], [-1.200898, 8.090508, 4.599903], [-1.200898, 8.090508, 7.666505], [-1.200898, 8.090508, 10.733107], [1.393173, 8.232829, 1.533301], [1.393173, 8.232829, 4.599903], [1.393173, 8.232829, 7.666505], [-1.392263, 11.906532, 1.533301], [-1.392263, 11.906532, 4.599903], [-1.392263, 11.906532, 7.666505], [-1.392263, 11.906532, 10.733107], [3.017743, 4.115413, 0.0], [3.017743, 4.115413, 3.066602], [3.017743, 4.115413, 6.133204], [3.017743, 4.115413, 9.199806], [0.001959, 8.01616, 3.066602], [0.001959, 8.01616, 6.133204], [0.001959, 8.01616, 9.199806], [1.304704, 1.792245, 1.533301], [1.304704, 1.792245, 4.599903], [1.304704, 1.792245, 7.666505], [1.579164, 10.138457, 1.533301], [1.579164, 10.138457, 4.599903], [1.579164, 10.138457, 7.666505], [1.579164, 10.138457, 10.733107], [4.330613, 0.953373, 0.0], [4.330613, 0.953373, 3.066602], [4.330613, 0.953373, 6.133204], [4.330613, 0.953373, 9.199806], [-1.44043, 10.889695, 3.066602], [-1.44043, 10.889695, 6.133204], [-1.44043, 10.889695, 9.199806], [0.070753, 5.041457, 1.533301], [0.070753, 5.041457, 4.599903], [0.070753, 5.041457, 7.666505], [2.994123, 7.278145, 1.533301], [2.994123, 7.278145, 4.599903], [2.994123, 7.278145, 7.666505], [2.994123, 7.278145, 10.733107], [0.16884, 1.963235, 12.244373], [0.16884, 1.963235, 15.266906], [0.16884, 1.963235, 18.289439], [2.801372, 2.093427, 12.244373], [2.801372, 2.093427, 15.266906], [2.801372, 2.093427, 18.289439], [2.801372, 2.093427, -0.0], [0.079957, 5.981104, 12.244373], [0.079957, 5.981104, 15.266906], [0.079957, 5.981104, 18.289439], [2.898673, 6.064161, 12.244373], [2.898673, 6.064161, 15.266906], [2.898673, 6.064161, 18.289439], [2.898673, 6.064161, -0.0], [0.177259, 9.951838, 12.244373], [0.177259, 9.951838, 15.266906], [0.177259, 9.951838, 18.289439], [2.809791, 10.08203, 12.244373], [2.809791, 10.08203, 15.266906], [2.809791, 10.08203, 18.289439], [2.809791, 10.08203, -0.0], [4.328358, 0.041528, 10.733107], [4.328358, 0.041528, 13.75564], [4.328358, 0.041528, 16.778173], [4.328358, 0.041528, 19.800706], [1.606943, 3.929206, 13.75564], [1.606943, 3.929206, 16.778173], [1.606943, 3.929206, 19.800706], [4.239475, 4.059397, 10.733107], [4.239475, 4.059397, 13.75564], [4.239475, 4.059397, 16.778173], [4.239475, 4.059397, 19.800706], [-1.260845, 7.985868, 13.75564], [-1.260845, 7.985868, 16.778173], [-1.260845, 7.985868, 19.800706], [1.371687, 8.116059, 10.733107], [1.371687, 8.116059, 13.75564], [1.371687, 8.116059, 16.778173], [1.371687, 8.116059, 19.800706], [-1.349727, 12.003737, 13.75564], [-1.349727, 12.003737, 16.778173], [-1.349727, 12.003737, 19.800706], [3.018738, 4.113832, 12.244373], [3.018738, 4.113832, 15.266906], [3.018738, 4.113832, 18.289439], [-0.040108, 7.931433, 12.244373], [-0.040108, 7.931433, 15.266906], [-0.040108, 7.931433, 18.289439], [-0.040108, 7.931433, -0.0], [1.389577, 1.9088, 10.733107], [1.389577, 1.9088, 13.75564], [1.389577, 1.9088, 16.778173], [1.389577, 1.9088, 19.800706], [1.589053, 10.136464, 13.75564], [1.589053, 10.136464, 16.778173], [1.589053, 10.136464, 19.800706], [4.38613, 1.087802, 12.244373], [4.38613, 1.087802, 15.266906], [4.38613, 1.087802, 18.289439], [-1.407499, 10.957462, 12.244373], [-1.407499, 10.957462, 15.266906], [-1.407499, 10.957462, 18.289439], [-1.407499, 10.957462, -0.0], [0.022186, 4.93483, 10.733107], [0.022186, 4.93483, 13.75564], [0.022186, 4.93483, 16.778173], [0.022186, 4.93483, 19.800706], [2.956445, 7.110435, 13.75564], [2.956445, 7.110435, 16.778173], [2.956445, 7.110435, 19.800706]]}, "structure_after_relaxing_A": {"symbols": ["O", "O", "O", "O", "O", "O", "O", "O", "O", "O", "O", "O", "O", "O", "O", "O", "O", "O", "O", "O", "O", "O", "O", "O", "O", "O", "O", "O", "O", "O", "O", "O", "O", "O", "O", "O", "O", "O", "O", "O", "O", "O", "In", "In", "In", "In", "Ga", "Ga", "Ga", "Ga", "Ga", "Ga", "Al", "Al", "Al", "Al", "Ga", "Ga", "Ga", "Ga", "Ga", "Ga", "Ga", "Ga", "Ga", "Ga", "Ga", "Ga", "Ga", "Ga", "O", "O", "O", "O", "O", "O", "O", "O", "O", "O", "O", "O", "O", "O", "O", "O", "O", "O", "O", "O", "O", "O", "O", "O", "O", "O", "O", "O", "O", "O", "O", "O", "O", "O", "O", "O", "O", "O", "O", "O", "O", "O", "Ga", "Ga", "Ga", "Ga", "Ga", "Ga", "Ga", "Ga", "Ga", "Ga", "Ga", "Ga", "Ga", "Ga", "Ga", "Ga", "Ga", "Ga", "Ga", "Ga", "Ga", "Ga", "Ga", "Ga", "Ga", "Ga", "Ga", "Ga"], "cell": [[5.838, 0.0, 0.0], [-2.859369, 12.045265, 0.0], [0.0, 0.0, 21.311973]], "positions": [[0.127379, 1.886312, 0.014439], [0.111229, 1.843351, 3.076458], [0.116045, 1.82715, 6.133204], [0.118058, 1.873206, 9.199766], [2.734412, 1.936751, 3.080234], [2.734775, 1.92973, 6.133204], [2.74459, 1.945933, 9.195857], [0.112591, 6.017442, -0.011936], [0.145157, 6.058042, 3.06332], [0.149248, 6.06958, 6.133204], [0.118797, 6.02111, 9.223288], [2.945413, 6.254899, 3.078838], [2.947449, 6.262261, 6.133204], [2.925936, 6.242175, 9.17478], [0.199561, 9.976389, 0.063203], [0.216836, 9.994933, 3.072446], [0.217657, 9.993503, 6.133204], [0.210477, 9.985222, 9.203834], [2.7394, 10.076117, 3.080952], [2.738168, 10.078665, 6.133204], [2.736864, 10.09275, 9.183425], [1.452232, 11.988931, 1.546072], [1.448721, 11.978391, 4.599903], [1.447571, 11.981952, 7.66787], [1.518736, 3.866136, 1.527831], [1.507021, 3.863717, 4.599903], [1.516331, 3.864554, 7.680026], [1.556788, 3.894063, 10.825457], [4.407029, 4.015551, 1.515615], [4.409213, 4.040103, 4.599903], [4.400057, 4.035939, 7.686972], [-1.200964, 8.066759, 1.547177], [-1.200898, 8.090508, 4.599903], [-1.198044, 8.079594, 7.670124], [-1.230469, 8.034863, 10.723986], [1.384534, 8.218858, 1.551345], [1.393173, 8.232829, 4.599903], [1.38855, 8.228262, 7.669389], [-1.388545, 11.936244, 1.557705], [-1.392263, 11.906532, 4.599903], [-1.392461, 11.91816, 7.661455], [-1.374749, 11.955013, 10.706528], [3.029365, 4.11951, -0.03682], [3.023058, 4.117861, 3.06043], [3.017743, 4.115413, 6.133204], [3.028852, 4.119465, 9.248476], [0.003355, 8.005505, 3.070432], [0.001959, 8.01616, 6.133204], [-0.007205, 7.984671, 9.208935], [1.310922, 1.819785, 1.552039], [1.304704, 1.792245, 4.599903], [1.309898, 1.809049, 7.661855], [1.567173, 10.13626, 1.569268], [1.579164, 10.138457, 4.599903], [1.57688, 10.136625, 7.661949], [1.569146, 10.134933, 10.696157], [4.351357, 0.99408, 0.035892], [4.330151, 0.964251, 3.077734], [4.330613, 0.953373, 6.133204], [4.344935, 0.967739, 9.192361], [-1.441892, 10.891784, 3.071726], [-1.44043, 10.889695, 6.133204], [-1.439125, 10.902944, 9.193187], [0.068586, 5.020997, 1.535818], [0.070753, 5.041457, 4.599903], [0.070457, 5.029791, 7.666564], [2.987427, 7.27659, 1.551716], [2.994123, 7.278145, 4.599903], [2.992012, 7.276981, 7.662788], [2.969376, 7.20213, 10.735936], [0.155634, 1.896209, 12.24097], [0.16884, 1.963235, 15.266906], [0.168048, 1.915616, 18.285254], [2.792112, 2.064544, 12.241981], [2.801372, 2.093427, 15.266906], [2.790332, 2.07417, 18.292353], [2.742508, 1.9502, 0.022291], [0.107933, 6.034869, 12.26473], [0.079957, 5.981104, 15.266906], [0.10469, 6.024868, 18.261692], [2.905531, 6.092007, 12.216445], [2.898673, 6.064161, 15.266906], [2.908656, 6.086937, 18.312554], [2.928708, 6.236872, 0.044161], [0.192307, 9.968467, 12.198118], [0.177259, 9.951838, 15.266906], [0.181525, 9.959501, 18.280868], [2.770197, 10.083447, 12.171336], [2.809791, 10.08203, 15.266906], [2.80878, 10.064915, 18.298099], [2.77021, 10.074241, 0.091049], [4.311123, -0.043743, 10.729358], [4.321519, 0.030527, 13.761108], [4.328358, 0.041528, 16.778173], [4.31761, 0.013772, 19.797594], [1.602998, 3.926385, 13.757791], [1.606943, 3.929206, 16.778173], [1.559973, 3.898689, 19.704273], [4.320811, 4.048964, 10.886047], [4.242674, 4.072426, 13.777696], [4.239475, 4.059397, 16.778173], [4.324858, 4.040923, 19.647227], [-1.264511, 8.006597, 13.754041], [-1.260845, 7.985868, 16.778173], [-1.23588, 8.042512, 19.804884], [1.388815, 8.201588, 10.719727], [1.377339, 8.129353, 13.754298], [1.371687, 8.116059, 16.778173], [1.372496, 8.151673, 19.807373], [-1.359701, 11.975932, 13.73956], [-1.349727, 12.003737, 16.778173], [-1.377042, 11.947748, 19.819757], [3.010833, 4.105575, 12.292364], [3.018738, 4.113832, 15.266906], [3.008535, 4.110527, 18.24809], [-0.028759, 7.973682, 12.247578], [-0.040108, 7.931433, 15.266906], [-0.032664, 7.962492, 18.278553], [-0.014861, 7.97968, 0.010047], [1.342929, 1.84414, 10.718482], [1.382056, 1.881057, 13.744652], [1.389577, 1.9088, 16.778173], [1.349909, 1.845433, 19.80724], [1.598048, 10.139371, 13.738384], [1.589053, 10.136464, 16.778173], [1.599948, 10.140391, 19.82918], [4.363112, 1.040416, 12.224037], [4.38613, 1.087802, 15.266906], [4.371994, 1.0768, 18.294277], [-1.427348, 10.924959, 12.224535], [-1.407499, 10.957462, 15.266906], [-1.411556, 10.945088, 18.283715], [-1.426653, 10.915121, 0.033388], [0.044145, 4.986897, 10.762267], [0.024094, 4.948242, 13.750855], [0.022186, 4.93483, 16.778173], [0.044651, 4.983176, 19.763857], [2.95949, 7.11325, 13.749936], [2.956445, 7.110435, 16.778173], [2.975891, 7.189226, 19.793034]]}}, "run_times": ["r²SCAN relaxation of a strained layer in the DFT code, 2 runs (20 atoms): 23 to 59 s each on 16 vCPUs (AMD EPYC).", "r²SCAN bands and permittivity of a strained layer in the DFT code, 2 runs (20 atoms): 86 to 145 s each on 16 vCPUs (AMD EPYC, Intel Xeon).", "r²SCAN, HSE06, dielectric-dependent hybrid and spin–orbit levels of a strained layer in the DFT code, 2 runs (20 atoms): 95 to 102 s each on 16 vCPUs (AMD EPYC).", "r²SCAN relaxation of the superlattice (140 atoms): 146 s on 16 vCPUs (Intel Xeon)."]}